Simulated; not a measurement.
{"formula": "C9H11N3O3S2", "space_group": "P-1", "property": "effective masses", "method": {"name": "r²SCAN+rVV10 without spin–orbit coupling or phonons, as the bare bands' conductivity masses, averaged over each edge's carriers at 300 K", "program": "The DFT code and BoltzTraP2 26.3.1"}, "notes": ["A carrier's mass is the harmonic mean over directions.", "The distance to the next band is the least at one k-point, among the states within 0.1 eV of the edge.", "A density-of-states mass gives the effective density of states at 300 K, and can lie under the conductivity mass where a band isn't parabolic.", "Coordinates of k are in the reciprocal axes of the conventional cell.", "The remaining notes are on the crystal's structure and ground state.", "In a crystal of molecules, the gap in r²SCAN+rVV10 was typically 35 to 45% narrower than by G₀W₀ in our tests."], "structure": {"cell": {"a": 8.317, "b": 8.3, "c": 8.957, "alpha": 87.09, "beta": 74.63, "gamma": 64.71}, "sites": [["C", "2i", 0.0063, 0.2663, 0.464], ["C", "2i", 0.0167, 0.6905, 0.2863], ["C", "2i", 0.1014, 0.666, 0.1267], ["C", "2i", 0.1607, 0.2775, 0.4845], ["C", "2i", 0.2717, 0.6668, 0.0752], ["C", "2i", 0.2757, 0.7181, 0.3369], ["C", "2i", 0.3589, 0.6926, 0.1812], ["C", "2i", 0.3685, 1.0077, 0.8575], ["C", "2i", 0.4622, 0.0371, 0.2783], ["H", "2i", 0.0306, 0.6484, 0.048], ["H", "2i", 0.2453, 0.4696, 0.6834], ["H", "2i", 0.264, 0.9792, 0.8274], ["H", "2i", 0.3063, 0.1498, 0.8929], ["H", "2i", 0.3387, 0.6486, 0.952], ["H", "2i", 0.3546, 0.6124, 0.6513], ["H", "2i", 0.3339, 0.7424, 0.4233], ["H", "2i", 0.3536, 0.0173, 0.2469], ["H", "2i", 0.4043, 0.9344, 0.9574], ["H", "2i", 0.4934, 0.693, 0.1403], ["H", "2i", 0.493, 0.9628, 0.3793], ["O", "2i", 0.0762, 0.9164, 0.7044], ["O", "2i", 0.0979, 0.2599, 0.1749], ["O", "2i", 0.4754, 0.2974, 0.433], ["N", "2i", 0.1076, 0.7145, 0.3876], ["N", "2i", 0.147, 0.3046, 0.6351], ["N", "2i", 0.2409, 0.5915, 0.7073], ["S", "2i", 0.048, 0.757, 0.7059], ["S", "2i", 0.3593, 0.2729, 0.3405]], "relaxed_in": "r²SCAN+rVV10", "starting_structure": "a measured one from the Crystallography Open Database"}, "values": {"electron_mass_mₑ": 4.8, "electron_masses_by_direction_mₑ": {"at 19° from [1−1−1]": 1.9, "at 11° from b": 13, "at 14° from [1−11]": 47}, "electron_density_of_states_mass_mₑ": 7.0, "effective_density_of_conduction_states_at_300_K_per_cm3": 4.6e+20, "conduction_bottom_at": "zone-boundary point k = (0.5, 0.5, 0)", "distance_to_the_next_conduction_band_eV": 0.13, "hole_mass_mₑ": 7.9, "hole_masses_by_direction_mₑ": {"at 7° from b": 4.2, "at 21° from [1−1−1]": 11, "at 22° from [1−11]": 18}, "hole_density_of_states_mass_mₑ": 5.6, "effective_density_of_valence_states_at_300_K_per_cm3": 3.3e+20, "valence_top_at": "zone-boundary point k = (0, 0, 0.5)", "distance_to_the_next_valence_band_eV": 0.1}, "ground_state": {"method": "r²SCAN+rVV10", "program": "dft", "energy_above_hull_meV_per_atom": 263, "magnetic_order": "none"}, "notes_on_the_results": {"notes": ["The remaining notes are on the crystal's structure and ground state.", "Its volume ends 6% smaller than in the measured structure from which it began. The calculation leaves out thermal and zero-point expansion."], "on_the_method": {"known_error": "We have no test on crystals of molecules or on bands as narrow as its electrons' and holes', whose masses depend strongly on the functional, and whose real carriers often hop as small polarons."}}, "run_times": {"this_property": ["r²SCAN+rVV10 single point with band energies, 5 runs (56 atoms, 3×3×3 k-mesh): from 28 s (bands at 61 k-points) to 68 s (bands at 320 k-points) on 16 vCPUs (Intel Xeon), summing to 3.7 min.", "BoltzTraP2, band interpolation and Boltzmann transport (56 atoms, 6 bands, 484 irreducible k-points): 4 s on 4 vCPUs (Intel Xeon).", "Together these used 60 vCPU-minutes."]}}